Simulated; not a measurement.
{"formula": "LiAsSe2", "space_group": "Cc", "property": "point defect", "of": {"defect": "interstitial Li"}, "method": {"name": "HSE06 supercell at one k-point, with the atoms held where r²SCAN left them after a search in PBEsol, and corrected for its size", "program": "VASP 6.6.1, with our DFT code for the band gap and the permittivities, and pydefect 0.10.1 for the correction"}, "notes": ["Charges from +1 to −1 were calculated, in a supercell of 48 atoms whose images lie 10.7 Å apart. There, at one mean-value k-point, away from Γ, VASP relaxed six defect structures with PBEsol, and then, with r²SCAN, the best at each charge that the defect held. A relaxation stops, often at its first step in the second functional, once it is predicted to gain under 4 meV more in the first or 8 meV in the second, and that gain is counted. One that runs out of steps may have up to 50 meV left. The size correction (after Kumagai and Oba) uses a static permittivity of 10.9 to 18.7 by axis.", "Only its likeliest places were calculated, so a lower one may have been missed. Only the nearest neighbours are listed, so longer bonds may be left out.", "A shallow level's depth isn't the hybrid's own, since the model takes its mass and permittivity from the study in r²SCAN."], "caution": "Some of these results are doubtful; see the notes after them.", "values": {"host_band_gap_eV": 1.28, "stable_charges": [1, 0], "transition_levels": [{"charges": "+1/0", "above_valence_band_eV": 1.26, "below_conduction_band_eV": 0.02, "kind": "shallow donor"}]}, "structure": {"cell": {"a": 12.48, "b": 5.612, "c": 5.637, "beta": 112.72}, "sites": [["Li", "4a", 0, 0.2323, 0], ["As", "4a", 0.2155, 0.283, 0.6711], ["Se", "4a", 0.0136, 0.2634, 0.5193], ["Se", "4a", 0.2574, 0.2869, 0.2768]], "relaxed_in": "r²SCAN", "starting_structure": "a measured one from the Crystallography Open Database"}, "ground_state": {"method": "r²SCAN", "program": "our DFT code", "energy_above_hull_meV_per_atom": 0, "magnetic_order": "none"}, "notes_on_the_results": {"notes": ["VASP then ran HSE06 on two of the defect's structures and on the perfect cell, with the atoms held. Those are the states that were stable in r²SCAN or might become so, and the hybrid hasn't tested any other charge. The valence-band top is the perfect cell's highest level, moved by r²SCAN's step from its k-point to the true top, and the gap of 1.3 eV is HSE06's by our DFT code.", "As the Fermi level rises through the gap, the defect's charge goes from +1 to 0. (+1/0) is shallow: no deeper state of its electron was found, and a hydrogen-like model with a calculated band mass of 0.36 free-electron masses binds it by roughly 0.022 eV. No negative state was found to be stable in the gap.", "Counting from the valence-band top, the study from r²SCAN's energies, in the same gap, has (+1/0) shallow, about 0.022 eV from the conduction-band bottom by a hydrogen-like model.", "At a charge of +1, it has 4 Se at 2.47 to 2.65 Å, 2 Li at 2.83 Å and 1 As at 2.83 Å.", "In HSE06 some of the charge is in a band at a charge of 0, so that state is left out.", "These further numbers aren't settled. A state at a charge of 0 isn't counted, since some of the charge is in a band. If it is counted, then by HSE06's own states, at +1 and 0, (+1/0) lies 0.14 eV below the conduction-band bottom. The energy of so spread an electron depends on the cell. At its one k-point, the perfect crystal's lowest empty level lies 0.19 eV above the conduction-band bottom, and the electron gains up to 0.12 eV by exchange with itself.", "The remaining notes are on the crystal's structure and ground state.", "Learned potentials relaxed some other structures of this formula and put them higher, and DFT didn't calculate them, so one may still be lower.", "At its size, the gap in r²SCAN is typically 20 to 40% too narrow, by our tests, and can be under half the real one."], "on_the_method": {"known_error": "This sort of defect wasn't checked systematically, but donors' levels deeper than 0.1 eV were 0.3 eV from measured ones on average, and anion vacancies' 0.5 eV."}}, "run_times": {"this_property": ["Our DFT code, r²SCAN single point (8 atoms, 48 k-points): 11 s on 4 vCPUs (AMD EPYC).", "Our DFT code, HSE06 single point with band energies (8 atoms, 100 k-points, bands at 3 k-points): 2.2 min on 16 vCPUs (AMD EPYC).", "Our DFT code, r²SCAN single point with band energies (8 atoms, 5×5×5 k-mesh, bands at 4 k-points): 14 s on 4 vCPUs (AMD EPYC).", "Our DFT code, r²SCAN DFPT Γ-point phonons, permittivity and Born charges with their ground state (8 atoms, 128 k-points, 432-point k-mesh for the density and further k-points of its own for the field's response): 2.6 min on 16 vCPUs (AMD EPYC).", "pydefect, finite-size charge corrections, 7 runs: 2 to 4 s each on 4 vCPUs (AMD EPYC), summing to 24 s.", "Its runs, timed or not, include those on the perfect crystal, and the semilocal search for the defect's structures."]}}